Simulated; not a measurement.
{"formula": "Ba2LuNbO6", "space_group": "Fm-3m", "property": "band gap under pressure", "method": {"name": "r²SCAN, from cells of slightly less and more volume with the shape and atoms relaxed, at 0 K", "program": "dft", "known_error": "In our tests of r²SCAN on nine mostly stiff crystals without moments, the gap's dE/d ln V was on average 1.0 eV from the measured one and its dE/dP 7 meV per GPa, though a soft crystal's error per GPa can be many times that."}, "notes": ["The remaining notes are on the crystal's structure and ground state.", "In a wide-gap oxide of Ti, V, Nb, Ta, Mo or W, the gap in r²SCAN is typically 0 to 15% below the measured edge of absorption, by our tests."], "caution": "Some of these results are doubtful; see the notes after them.", "values": {"gap_slope_with_pressure_meV_per_GPa": null, "gap_slope_with_log_volume_eV": null, "least_direct_gap_slope_with_log_volume_eV": null, "hydrostatic_bulk_modulus_GPa": 154}, "structure": {"cell": {"a": 8.386}, "sites": [["Ba", "8c", 0.25, 0.25, 0.25], ["Lu", "4a", 0, 0, 0], ["Nb", "4b", 0.5, 0.5, 0.5], ["O", "24e", 0.2619, 0, 0]], "relaxed_in": "r²SCAN", "starting_structure": "a calculated one from the Materials Project"}, "ground_state": {"method": "r²SCAN", "program": "dft", "energy_above_hull_meV_per_atom": 0, "band_gap_eV": 3.47, "magnetic_order": "none"}, "notes_on_the_results": {"notes": ["With 2% less and more volume (steps of 0.02 in ln V), and the shape and atoms relaxed, the pressure changes by +3.22 and −2.94 GPa, which is a bulk modulus of 154 GPa.", "The r²SCAN gap changes by −22 meV when squeezed and by +6 meV when stretched. Those make no single slope. The squeezed side alone gives a dE/d ln V of 1.12 eV and the stretched side 0.31, and neither counts as a result.", "The least direct gap changes by −23 meV when squeezed and by +6 meV when stretched. Those make no single slope. The squeezed side alone gives a dE/d ln V of 1.13 eV and the stretched side 0.30, and neither counts as a result."]}, "run_times": {"this_property": ["r²SCAN relaxation in a fixed cell, 3 runs (10 atoms, 7×7×7 k-mesh): from 10 s (2 steps) to 15 s (3 steps) on 4 vCPUs (Intel Xeon), summing to 40 s.", "r²SCAN single point with band energies, 3 runs (10 atoms, 4×4×4 k-mesh, bands at 23 k-points): 5 to 7 s each on 4 vCPUs (Intel Xeon), summing to 18 s.", "Together these used 3.9 vCPU-minutes."]}}